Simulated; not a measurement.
{"formula": "HfS", "space_group": "P6_3/mmc", "property": "plasma frequency and Fermi velocity", "method": {"name": "r²SCAN", "program": "The DFT code and BoltzTraP2 26.3.1", "known_error": "In our tests on 28 metals, its plasma frequencies missed the measured ones by 13% in the median and were mostly too high, most of all in the magnets Fe and FeSn, at 1.7 and 2.6 times the measured."}, "notes": ["BoltzTraP2 interpolated the bands from 1470 irreducible k-points. The sums over the Fermi surface are at 300 K, without spin–orbit coupling. The plasma frequency is Drude's, unscreened. All electrons are taken to have one mean free path λ, which isn't calculated. Correlations that make electrons heavier are left out."], "structure": {"cell": {"a": 3.331, "c": 7.056}, "sites": [["Hf", "2a", 0, 0, 0], ["S", "2c", "1/3", "2/3", 0.25]], "relaxed_in": "r²SCAN", "starting_structure": "a guess, made by putting other elements into a known structure and scaling its cell"}, "values": {"plasma_frequency_eV": 3.88, "rms_fermi_velocity_1e5_m_per_s": 5.32, "resistivity_times_mean_free_path_1e-16_ohm_m2": 21.1, "lowest_plasma_frequency_eV": 3.88, "highest_plasma_frequency_eV": 3.9, "resistivity_times_mean_free_path_along_best_axis_1e-16_ohm_m2": 20.3, "resistivity_times_mean_free_path_along_worst_axis_1e-16_ohm_m2": 23.0}, "ground_state": {"method": "r²SCAN", "program": "dft", "energy_above_hull_meV_per_atom": 144, "magnetic_order": "none"}, "notes_on_the_results": {"notes": ["The plasma frequency is 3.88 eV in the ab plane and 3.90 along c, with a root mean square of 3.88. On their own k-mesh, these sums have 0.35 states per eV and atom at the Fermi level.", "The resistivity times λ is 20.3 × 10⁻¹⁶ Ω m² in the ab plane and 23.0 along c, with a harmonic mean of 21.1.", "The remaining notes are on the crystal's structure and ground state.", "The crystal's relaxation began in space group Pnma with 8 atoms in the primitive cell, and ended within 0.03 Å of the higher symmetry of space group P6_3/mmc.", "The crystal lies 144 meV per atom above another structure of this formula, one from the Materials Project in space group P-6m2."]}, "run_times": {"this_property": ["r²SCAN single point with band energies, 6 runs (4 atoms, 864 k-points): from 8 s (bands at 96 k-points) to 17 s (bands at 560 k-points) on 4 vCPUs (AMD EPYC), summing to 69 s.", "r²SCAN single point with band energies (4 atoms, 864 k-points, bands at 1,470 k-points): 8 s on 16 vCPUs (AMD EPYC).", "BoltzTraP2, band interpolation and Boltzmann transport, 4 runs (4 atoms): from 9 s (3 bands, 96 irreducible k-points) to 23 s (4 bands, 1,470 irreducible k-points) on 4 vCPUs (AMD EPYC), summing to 52 s.", "Together these used 10 vCPU-minutes."]}}